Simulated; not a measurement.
{"formula": "NaCrPuO6", "space_group": "P2_1/c", "property": "magnetic ground state among collinear orders", "method": {"name": "r²SCAN", "program": "dft", "known_error": "On compounds of Ce, Yb and the actinides in our tests, it told rightly whether a magnet has a net moment or is an antiferromagnet in 29 of 41, and gave moments to 30 of 43 that have no magnetic order."}, "notes": ["The moments are spins alone, and a site's is that within a sphere whose radius is about 0.4 of its atom's shortest bond.", "A label such as O1 counts that element's sites, in the structure's order.", "The values with spin–orbit coupling rest on a further run, with no atom moved and the spins started along c. All the others leave it out. A small change in an actinide's spin doesn't show that the coupling matters little.", "A partly filled 5f shell has several states in r²SCAN, and a calculation can end in one that is up to 0.1 eV per atom above the lowest, with another gap and another ranking of the magnetic orders. An order of the 5f electrons can distort a crystal far more here than it really does: in our tests it strained a cubic one by 3.5%.", "The moments on plutonium are the spins alone, without the orbital moment, which opposes the spin and is usually as large or larger. The real moments on plutonium, and their order, may be quite different, or they may vanish.", "r²SCAN puts the filled 5f levels of plutonium too high and the empty ones too low, so the real gap may be much wider than r²SCAN's, as it was by 1.5 to 2 eV in our tests of three dioxides.", "With spin–orbit coupling a gap in r²SCAN is usually too narrow, so it needn't be nearer the real one than the gap without."], "caution": "Some of these results are doubtful; see the notes after them.", "values": {"magnetic_order": "ferromagnetic", "kind_of_order_is_decided_in_this_method": false, "net_moment_μB_per_formula_unit": 3.0, "magnetisation_T": 0.27, "site_moments_μB": {"Cr": 0.06, "Pu": 2.38, "O1": -0.13, "O4": -0.13}, "with_spin_orbit": {"sizes_of_spin_moments_μB": {"Pu": 2.24}, "net_spin_moment_μB_per_formula_unit": 2.87}, "without_it_on_the_same_k_points": {"sizes_of_spin_moments_μB": {"Pu": 2.38}, "net_spin_moment_μB_per_formula_unit": 3.0}, "list_of_orders_from_another_structure_or_filling": [{"order": "parallel spins (1.6 μB on Cr and 1.5 μB on Pu)", "energy_meV_per_magnetic_atom": 0}, {"order": "spins opposed in none of the Cr–Pu pairs at 3.01 Å, half at 5.00 Å, none of the Pu–Pu pairs at 5.21 Å and none of the Cr–Pu pairs at 6.02 Å (1.6 μB on Cr and 1.5 μB on Pu)", "energy_meV_per_magnetic_atom": 1.4}, {"order": "spins opposed in none of the Cr–Pu pairs at 3.01 Å, all at 5.00 Å, none of the Pu–Pu pairs at 5.21 Å and none of the Cr–Pu pairs at 6.02 Å (1.6 μB on Cr and 1.5 μB on Pu)", "energy_meV_per_magnetic_atom": 3.1}, {"order": "spins opposed in all of the Cr–Pu pairs at 3.01 Å, half at 5.00 Å, none of the Pu–Pu pairs at 5.21 Å and all of the Cr–Pu pairs at 6.02 Å (1.7 μB on Cr and 0.8 μB on Pu)", "energy_meV_per_magnetic_atom": 112}, {"order": "Cr opposed to Pu (spins opposed in all of the Cr–Pu pairs at 3.01 Å, all at 5.00 Å, none of the Pu–Pu pairs at 5.21 Å and all of the Cr–Pu pairs at 6.02 Å) (1.7 μB on Cr and 0.8 μB on Pu)", "energy_meV_per_magnetic_atom": 113}]}, "structure": {"cell": {"a": 5.105, "b": 11.474, "c": 8.895, "beta": 97.49}, "sites": [["Na", "4e", 0.22, 0.1898, 0.4928], ["Cr", "4e", 0.291, 0.6704, 0.7187], ["Pu", "4e", 0.2703, 0.5741, 0.3354], ["O", "4e", 0.0209, 0.0564, 0.2987], ["O", "4e", 0.0891, 0.6141, 0.5786], ["O", "4e", 0.1233, 0.7194, 0.8501], ["O", "4e", 0.4257, 0.1061, 0.0427], ["O", "4e", 0.4268, 0.7094, 0.1622], ["O", "4e", 0.4734, 0.0806, 0.7076]], "relaxed_in": "r²SCAN", "starting_structure": "a calculated one from the Alexandria database"}, "ground_state": {"method": "r²SCAN", "program": "dft", "energy_above_hull_meV_per_atom": 11}, "notes_on_the_results": {"notes": ["By their coarse meshes of k-points, the list's energies can be several meV off.", "The runs in the list of orders had another structure, spin state or filling of the orbitals than the ground state, so their energies don't measure the coupling of its spins.", "The crystal's relaxation began in space group P-31c with 18 atoms in the primitive cell, and didn't keep that symmetry.", "The magnetic order is undecided, since the lowest states are too close to rank with confidence. One of them has opposed spins and no net moment, and the values are for another.", "This is the lowest state found from 33 collinear starts. The list's distances and energies, per Pu, are from rougher runs with fewer k-points, on the structure to which parallel spins first relaxed. With the two compared states relaxed and with the full k-points, the best other state (spins opposed in 2/3 of the Pu–Pu pairs at 5.21 Å) lies 0.3 meV per Pu higher. The gap depends on the order: in r²SCAN and on the same k-points, another state, with opposed spins and no net moment, has a gap that is 0.07 eV wider. The list leaves out further rough runs on this state's own structure, in which the closest order of another kind lies 0.3 meV per Pu above it. The list leaves out further states, from +40 up.", "The ground state's band edges weren't searched for again with spin–orbit coupling, so its gap with that may be too wide."]}}